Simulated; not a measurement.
{"formula": "ThOSe", "space_group": "P4/nmm", "property": "point defect", "of": {"defect": "N on Se's site"}, "method": {"name": "HSE06 supercell at one k-point, with the atoms held where r²SCAN left them after a search in PBEsol, and corrected for its size", "program": "VASP 6.6.1, with our DFT code for the band gap and the permittivities, and pydefect 0.10.1 for the correction", "known_error": "Only two deep acceptors' levels were checked, which were 0.06 and 0.13 eV deeper than measured; it binds localised holes less deeply than our study in r²SCAN, by up to 2 eV in the widest gaps."}, "notes": ["Charges from +3 to −1 were calculated, in a supercell of 48 atoms whose images lie 10.7 Å apart. There, at one mean-value k-point, away from Γ, VASP relaxed 16 defect structures with PBEsol, and then, with r²SCAN, the best at each charge that the defect held. A relaxation stops, often at its first step in the second functional, once it is predicted to gain under 4 meV more in the first or 8 meV in the second, and that gain is counted. One that runs out of steps may have up to 50 meV left. The size correction (after Kumagai and Oba) uses a static permittivity of 22 to 26 by axis.", "Only the nearest neighbours are listed, so longer bonds may be left out.", "The remaining notes are on the crystal's structure and ground state.", "The gap in r²SCAN is typically 20 to 30% too narrow, by our tests.", "With spin–orbit coupling a gap in r²SCAN is usually too narrow, so it needn't be nearer the real one than the gap without."], "caution": "Some of these results are doubtful; see the notes after them.", "values": {"host_band_gap_eV": 1.61, "stable_charges": null, "transition_levels": [{"charges": "+3/+1", "above_valence_band_eV": null, "below_conduction_band_eV": null}, {"charges": "+1/0", "above_valence_band_eV": 0.38, "below_conduction_band_eV": 1.23}, {"charges": "0/-1", "above_valence_band_eV": 0.55, "below_conduction_band_eV": 1.06}]}, "structure": {"origin_choice": 2, "cell": {"a": 4.038, "c": 7.071}, "sites": [["Th", "2c", 0.25, 0.25, 0.1876], ["O", "2a", 0.75, 0.25, 0], ["Se", "2c", 0.25, 0.25, 0.6384]], "relaxed_in": "r²SCAN", "starting_structure": "a measured one from the Crystallography Open Database"}, "ground_state": {"method": "r²SCAN", "program": "our DFT code", "energy_above_hull_meV_per_atom": 0, "magnetic_order": "none"}, "notes_on_the_results": {"notes": ["VASP then ran HSE06 on four of the defect's structures and on the perfect cell, with the atoms held. Those are the states that were stable in r²SCAN or might become so, and the hybrid hasn't tested any other charge. The valence-band top is the perfect cell's highest level, moved by r²SCAN's step from its k-point to the true top, and the gap of 1.6 eV is HSE06's by our DFT code. These values leave out spin–orbit coupling, which narrows the ground state's gap by 0.20 eV.", "As the Fermi level rises through the gap, the defect's charge seems to go from +3 to +1, then 0, then −1. (+3/+1) isn't settled: at a charge of +2, its electron might trap itself in so polar a crystal, and no distortion that would trap it was calculated. Whatever that state's energy, the charges +3 and +1 cross 0.08 eV above the valence-band top and 1.53 eV below the conduction-band bottom. The charge of +1 may not be stable at all, since the state at a charge of +2 may lie lower. (+1/0) lies 0.38 eV above the valence-band top and 1.23 eV below the conduction-band bottom. (0/−1) lies 0.55 eV above the valence-band top and 1.06 eV below the conduction-band bottom.", "Counting from the valence-band top, the study from r²SCAN's energies, in the same gap, has (+1/0) at 0.28 eV; (0/−1) at 0.42 eV. That study's energy at a charge of 0 isn't plain r²SCAN's, whose self-interaction tends to spread a carrier. The trapped hole's energy is taken from its orbital, as calculated in the same structure without that carrier.", "At a charge of −1, it has 3 Th at 2.26 to 3.30 Å, 4 O at 2.64 to 3.16 Å and 2 Se at 3.57 Å, where Se had 5 Th at 3.11 to 3.19 Å, 4 O at 3.26 Å and 4 Se at 3.46 Å (of which 2 Th are now 3.31 to 3.94 Å away and 2 Se are now 4.02 Å away), and lies 0.8 Å off the site. At a charge of 0, with one unpaired electron and 78% of the atoms' spin on one N, it has 3 Th at 2.41 to 3.30 Å, 4 O at 2.61 to 3.19 Å and 2 Se at 3.49 Å, where Se had 5 Th at 3.11 to 3.19 Å, 4 O at 3.26 Å and 4 Se at 3.46 Å (of which 2 Th are now 3.31 to 3.88 Å away and 2 Se are now 3.99 Å away), and lies 0.8 Å off the site. At a charge of +1, it has 3 Se at 1.92 to 3.35 Å, 2 Th at 2.39 to 2.72 Å and 2 O at 3.40 Å, where Se had 5 Th at 3.11 to 3.19 Å, 4 O at 3.26 Å and 4 Se at 3.46 Å (of which 3 Th are now 3.63 to 4.52 Å away, 2 O are now 4.21 Å away and 1 Se is now 4.11 Å away), and lies 1.3 Å off the site. At a charge of +3, it has 4 Se at 1.98 to 3.64 Å and 1 Th at 2.46 Å, where Se had 5 Th at 3.11 to 3.19 Å, 4 O at 3.26 Å and 4 Se at 3.46 Å (of which 4 Th are now 3.35 to 4.41 Å away and 4 O are now 3.73 to 4.63 Å away), and lies 1.5 Å off the site.", "With self-interaction taken out, the study in r²SCAN traps a hole 0.42 eV from the valence-band top, at a charge of 0. Methods can differ by half an eV or more on such a carrier, even on one structure.", "Much of the conduction-band bottom lies on Th, whose 5f levels r²SCAN misplaces, so the defect's levels are less sure than usual.", "The charge 0 is stable by only 0.09 eV, which is within this method's error, so it may not be stable at all."]}, "run_times": {"this_property": ["Our DFT code, r²SCAN single point (6 atoms, 72 k-points): 6 s on 4 vCPUs (AMD EPYC).", "Our DFT code, HSE06 single point (6 atoms, 128 k-points): 35 s on 16 vCPUs (AMD EPYC).", "Our DFT code, r²SCAN single point with band energies (6 atoms, 144 k-points, bands at 4 k-points): 7 s on 4 vCPUs (AMD EPYC).", "Our DFT code, r²SCAN DFPT Γ-point phonons, permittivity and Born charges with their ground state (6 atoms, 192 k-points, further k-points of its own for the field's response): 34 s on 16 vCPUs (AMD EPYC).", "pydefect, finite-size charge corrections, 23 runs: 2 to 3 s each on 4 vCPUs, summing to 54 s.", "Its runs, timed or not, include those on the perfect crystal, and the semilocal search for the defect's structures."]}}